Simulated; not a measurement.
{"formula": "ThN", "space_group": "Fm-3m", "property": "relaxed structure and ground state", "method": {"name": "BLYP", "program": "dft", "in_general": "The crystal is relaxed with density functional theory in a plane-wave PAW code, using BLYP, a GGA functional, with spin. DFT starts from a learned potential's guess (PET-MAD or PET-OMat) where that lies near the starting structure, and from the starting structure too where the guess goes far. A few collinear magnetic orders are tried wherever a moment survives, and the relaxation keeps the starting symmetry unless such an order lowers it. All this is at 0 K, for perfectly ordered crystals, without zero-point energy, spin–orbit coupling, a Hubbard U or long-range dispersion forces."}, "notes": ["Thorium has no stable isotope, so this crystal is radioactive."], "structure": {"cell": {"a": 5.242}, "sites": [["Th", "4a", 0, 0, 0], ["N", "4b", 0.5, 0.5, 0.5]], "relaxed_in": "BLYP", "starting_structure": "a measured one from the Crystallography Open Database", "before_relaxation": {"space_group": "Fm-3m", "cell": {"a": 5.15}, "sites": [["Th", "4a", 0, 0, 0], ["N", "4b", 0.5, 0.5, 0.5]]}}, "values": {"volume_Å3_per_atom": 18.01, "density_g_per_cm3": 11.34, "formation_energy_eV_per_atom": -1.521, "band_gap_eV": 0.0, "magnetic_order": "none"}, "measured": ["Measured at an unlisted temperature: a = 5.150 Å (Holleck and Smailos, Journal of Nuclear Materials 91, 237, 1980; COD 1538279). The relaxed volume is 5.5% larger."], "notes_on_the_results": {"notes": ["Relaxed ThN: space group Fm-3m, 2 atoms in the primitive cell, 18.01 Å³ per atom, 11.34 g/cm³", "Neighbours: Th has 6 N at 2.62 Å and 12 Th at 3.71 Å [ThN₆ octahedron]. N has 6 Th at 2.62 Å.", "Formation energy: −1.521 eV per atom, from fcc Th (space group Fm-3m) and N₂ molecules.", "Magnetism: no moments. No lower state came from starting with parallel spins.", "Band gap (BLYP): none, so it is a metal. The density of states at the Fermi level, averaged over about 0.1 eV, is 0.58 per eV per atom."]}, "run_times": {"this_calculation": ["BLYP single point, 4 runs (2 atoms): from 3 s (7×7×7 k-mesh, spin-polarised) to 6 s (12×12×12 k-mesh, spin-polarised, light settings) on 4 vCPUs, summing to 16 s.", "BLYP relaxation, 2 runs (2 atoms): 4 s (14×14×14 k-mesh, 4 steps) and 8 s (18×18×18 k-mesh, 3 steps) on 4 vCPUs.", "BLYP single point with band energies (2 atoms, 11×11×11 k-mesh, bands at 199 k-points): 3 s on 4 vCPUs (AMD EPYC).", "Together these used 2.1 vCPU-minutes."]}}